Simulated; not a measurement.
{"formula": "Co5Ni", "space_group": "P-62m", "property": "surface energy and work function", "of": {"face": "(0 0 0 1)", "terminations": ["Co2Ni, with 3 Co at 2.00 Å beneath it as cut", "3 Co, with Co2Ni at 2.00 Å beneath it as cut"]}, "method": {"name": "r²SCAN on a slab", "program": "dft", "known_error": "In our r²SCAN tests on four faces of Fe and Ni, work functions were 0.25 to 1.0 eV too low, and Fe's mean surface energy matched measurement; other magnets' are untested."}, "notes": ["The slab was started in the crystal's magnetic order, and no other was tried at the face.", "The surface stress is rough: in our test on one face of a metal, it went from 0.8 to 1.9 N/m with the mesh and the thickness.", "The moments are sizes, for each element's outermost atoms, however deep those lie. Each is within a sphere whose radius is about 0.4 of its atom's shortest bond, so a change in that bond at the face changes the value by that alone.", "The cut breaks 37.7 Co–Co (2.46 Å) and 18.9 Co–Ni (2.46 Å) bonds per nm², for the two new faces together.", "The slab's two sides differ, so its energy and stress are their means, and any pair of numbers is in the order of the terminations.", "The slab is bare and stoichiometric. A learned potential (PET-OMat) chose its cut and starting positions, from which r²SCAN relaxed it, with its middle held. A reconstruction may have been missed, and no other thickness was tried.", "The remaining notes are on the crystal's structure and ground state.", "r²SCAN puts the magnetic metals Cr, Fe and Co too low in energy beside many of their compounds, so one that has been made can seem unstable, most of all where that element is among its competing phases.", "r²SCAN can give a metal moments that are too large, or that the real one lacks, and can choose the wrong order."], "values": {"mean_surface_energy_J_per_m2": 2.27, "work_function_eV": [4.9, 4.97], "mean_tensile_surface_stress_averaged_over_directions_N_per_m": 2.2, "outer_atoms_move_out_from_slab_middle_A": [{"Co": -0.07, "Ni": 0.01}, {"Co": -0.03}], "moment_within_spheres_of_topmost_atoms_μB": [{"Co": 1.98, "Ni": 0.83}, {"Co": 2.0, "Ni": 0.79}], "their_moment_within_spheres_in_the_crystal_μB": [{"Co": 1.89, "Ni": 0.75}, {"Co": 1.91, "Ni": 0.75}]}, "structure": {"cell": {"a": 4.286, "c": 3.997}, "sites": [["Co", "2c", "1/3", "2/3", 0], ["Co", "3g", 0.3331, 0, 0.5], ["Ni", "1a", 0, 0, 0]], "relaxed_in": "r²SCAN", "starting_structure": "a calculated one from the Alexandria database", "slab": {"atoms": 18, "thickness_A": 12.0, "surface_cell": {"a": 4.29, "b": 4.29, "gamma": 120.0}}}, "ground_state": {"method": "r²SCAN", "program": "dft", "energy_above_hull_meV_per_atom": 23, "magnetic_order": "ferromagnetic"}, "run_times": {"this_property": ["The learned potential PET-OMat, first guess at the structure, which DFT may not use (6 atoms): 8 s on 4 vCPUs (AMD EPYC).", "The learned potential PET-OMat, screening and relaxations of candidate slabs, 3 runs (at most 96 atoms): from 33 s (1 face) to 2.1 min (13 faces) on 16 vCPUs, summing to 3.5 min.", "r²SCAN relaxation in a fixed cell (18 atoms, 81 k-points, spin-polarised, cell with vacuum, 4 steps): 35 s on 16 vCPUs (AMD EPYC).", "r²SCAN single point, 2 runs (spin-polarised): 30 s (6 atoms, 2,873 k-points) and 67 s (18 atoms, 169 k-points, cell with vacuum) on 4 vCPUs (AMD EPYC).", "r²SCAN relaxation in a fixed cell, 3 runs (spin-polarised, cell with vacuum): from 58 s (18 atoms, 90 k-points, 4 steps) to 4.9 min (48 atoms, 36 k-points, 6 steps) on 16 vCPUs (AMD EPYC), summing to 8.2 min.", "r²SCAN single point, 5 runs (spin-polarised): from 70 s (18 atoms, 182 k-points, cell with vacuum) to 3.7 min (48 atoms, 65 k-points, cell with vacuum) on 16 vCPUs (AMD EPYC), summing to 11 min.", "r²SCAN single point (6 atoms, 3,276 k-points, spin-polarised): 3.4 min on 4 vCPUs (AMD EPYC).", "Together these used 6.5 vCPU-hours.", "These runs were for 4 cuts of its faces together."]}}